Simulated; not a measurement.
{"formula": "Ba2BiFeS5", "space_group": "Pnma", "property": "sound speeds, the Debye temperature, and rough estimates of the thermal conductivity", "method": {"name": "Christoffel's equation for sound, starting from the crystal as relaxed in PBE+D3", "program": "dft", "run_in": "PBE+D3", "by_quantity": ["Debye temperature, longitudinal speed of sound, transverse speed of sound: PBE+D3, from the elastic constants"], "in_general": "The elastic constants, from strained cells in the ground state's own method, give the speeds and the Debye temperature. Cahill's model gives the conductivity of a glass, and Slack's formula a rough one for the crystal, with no scattering calculated and the anharmonicity guessed from Poisson's ratio. In our test on 51 measured crystals, with r²SCAN's elastic constants, Slack's was typically off by a factor of 2.6, either way. The ground state's own program gives the stresses. Our own scripts fit the elastic constants to them, and apply the published formulas."}, "values": {"longitudinal_sound_speed_of_a_polycrystal_in_km/s": 3.46, "shear_sound_speed_of_a_polycrystal_in_km/s": 1.97, "Debye_mean_of_the_sound_speeds_in_km/s": 2.15, "highest_sound_speed_in_any_direction_in_km/s": 4.14, "lowest_sound_speed_in_any_direction_in_km/s": 1.27, "acoustic_impedance_of_a_polycrystal_in_MRayl": 17.5, "Debye_temperature_from_the_elastic_constants_in_K": 217, "least_lattice_thermal_conductivity_at_300_K_by_Cahill's_model_in_W/(m_K)": 0.46, "lattice_thermal_conductivity_at_300_K_by_Slack's_formula_in_W/(m_K)": 1.0}, "structure": {"cell": {"a": 11.993, "b": 8.883, "c": 8.625}, "sites": [["Ba", "8d", 0.178, 0.0115, 0.1123], ["Bi", "4c", 0.488, 0.25, 0.9554], ["Fe", "4c", 0.4051, 0.25, 0.3294], ["S", "4c", 0.0047, 0.25, 0.9567], ["S", "4c", 0.2231, 0.25, 0.3845], ["S", "4c", 0.2831, 0.25, 0.8668], ["S", "8d", 0.0542, 0.546, 0.6843]], "relaxed_in": "PBE+D3", "starting_structure": "a measured one from the Crystallography Open Database"}, "notes_on_the_results": {"notes": ["Sound, from the elastic constants by the DFT code's PBE+D3: in a polycrystal 3.46 km/s lengthwise and 1.97 in shear, from a bulk modulus of 34.5 GPa, a shear modulus of 19.7 GPa and a density of 5.06 g/cm³. Its acoustic impedance is 17.5 MRayl.", "The three waves' speeds in km/s are 3.79, 2.00 and 1.90 along a; 3.91, 2.64 and 2.00 along b; 2.76, 2.64 and 1.90 along c. Over all directions they range from 1.27 to 4.14.", "Debye temperature: 217 K, from a mean speed of 2.15 km/s, which is over the single crystal's directions and weights the slowest waves most.", "Cahill's model gives 0.46 W/(m K) at 300 K for the conductivity that its lattice would have as a glass, which is roughly the least that it could have.", "Slack's formula gives 0.95 W/(m K) at 300 K, for 36 atoms in the primitive cell and a Grüneisen parameter of 1.55, which is only guessed from Poisson's ratio, 0.26. No scattering of phonons was calculated."]}, "run_times": {"this_calculation": ["PBE+D3 relaxation in a fixed cell for the elastic constants, 9 runs (72 atoms, 32 k-points, spin-polarised): from 2.6 min (3 steps) to 9.4 min (5 steps) on 16 vCPUs, summing to 40 min.", "PBE+D3 single point for the elastic constants (72 atoms, 32 k-points, spin-polarised): 2.3 min on 16 vCPUs (Intel Xeon).", "Together these used 11 vCPU-hours."]}}